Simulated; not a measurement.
{"formula": "CdSnSbP", "space_group": "Cc", "property": "point defect", "of": {"defect": "Sn vacancy"}, "method": {"name": "HSE06 supercell at one k-point, with the atoms held where r²SCAN+rVV10 left them after a search in PBEsol, and corrected for its size", "program": "VASP 6.6.1, with our DFT code for the band gap and the permittivities, and pydefect 0.10.1 for the correction", "known_error": "This sort of defect wasn't checked systematically, but donors' levels deeper than 0.1 eV were 0.3 eV from measured ones on average, and anion vacancies' 0.5 eV."}, "notes": ["At a charge of −2 or above, the vacancy's holes can bond the anions around it in many ways. So further starting structures brought those anions together, or moved one towards the empty site. The most promising new structures, if any, were also relaxed in r²SCAN+rVV10, and count where it finds them clearly lower. A still lower one isn't ruled out."], "caution": "Some of these results are doubtful; see the notes after them.", "values": {"host_band_gap_eV": 0.59, "stable_charges": [0], "transition_levels": []}, "structure": {"cell": {"a": 8.801, "b": 8.81, "c": 7.432, "beta": 125.24}, "sites": [["Cd", "4a", 0, 0.1485, 0], ["Sn", "4a", 0.0355, 0.3877, 0.5012], ["Sb", "4a", 0.1457, 0.121, 0.7504], ["P", "4a", 0.1446, 0.3806, 0.251]], "relaxed_in": "r²SCAN+rVV10", "starting_structure": "a calculated one from the Open Quantum Materials Database"}, "ground_state": {"method": "r²SCAN+rVV10", "program": "our DFT code", "energy_above_hull_meV_per_atom": 20, "magnetic_order": "none"}, "notes_on_the_results": {"notes": ["Charges from +2 to −4 were calculated, in a supercell of 48 atoms whose images lie 11.5 Å apart. There, at one mean-value k-point, away from Γ, VASP relaxed 51 defect structures with PBEsol, and then, with r²SCAN+rVV10, the best at each charge that the defect held. A relaxation stops, often at its first step in the second functional, once it is predicted to gain under 4 meV more in the first or 8 meV in the second, and that gain is counted. One that runs out of steps may have up to 50 meV left. The size correction (after Kumagai and Oba) uses a static permittivity of 13.7 to 14.7 by axis, from our DFT code's perturbation theory with r²SCAN. That functional gives this crystal a direct gap of only 0.31 eV, so the permittivity is a rough one, from a coarse k-mesh that avoids the points of high symmetry.", "VASP then ran HSE06 on five of the defect's structures and on the perfect cell, with the atoms held. Those are the states that were stable in r²SCAN or might become so, and the hybrid hasn't tested any other charge. The valence-band top is the perfect cell's highest level, moved by r²SCAN's step from its k-point to the true top, and the gap of 0.6 eV is HSE06's by our DFT code. These values leave out spin–orbit coupling, which narrows the ground state's gap by 0.07 eV.", "The defect is neutral at every Fermi level, with no level found in the gap. No positive state was found to be stable in the gap (though the crossing (+2/0) lies only 0.03 eV inside the valence band). No negative state was found to be stable in the gap.", "Counting from the valence-band top, the study from r²SCAN+rVV10's energies, in the same gap, has no level in the gap.", "At a charge of 0, one Sb atom nearby moves 2.4 Å, into the empty site, and then has 2 P at 2.59 Å and 1 Sb at 2.88 Å.", "At a charge of 0 it has in effect become Sb on Sn's site beside a vacancy of Sb. No barrier to that change was calculated, so a plain vacancy may persist, with other levels. Only the nearest neighbours are listed, so longer bonds may be left out.", "The remaining notes are on the crystal's structure and ground state.", "In r²SCAN+rVV10, a gap as narrow as this crystal's is often half the real one, or less."]}, "run_times": {"this_property": ["Our DFT code, r²SCAN single point, 2 runs (8 atoms): 9 s (36 k-points) and 16 s (180 k-points) on 4 vCPUs (Intel Xeon 6975P-C).", "Our DFT code, r²SCAN single point with band energies, 5 runs (8 atoms): from 8 s (100 k-points, bands at 1 k-point) to 52 s (100 k-points, bands at 177 k-points) on 4 vCPUs, summing to 1.8 min.", "Our DFT code, HSE06 single point with band energies (8 atoms, 75 k-points, bands at 4 k-points): 2.3 min on 16 vCPUs (AMD EPYC).", "Our DFT code, r²SCAN DFPT permittivity and Born charges with their ground state (8 atoms, 32 k-points): 2.9 min on 4 vCPUs (AMD EPYC 9R45).", "Our DFT code, r²SCAN DFPT Γ-point phonons with their ground state (8 atoms, 32 k-points): 21 min on 4 vCPUs (AMD EPYC 9R45).", "pydefect, finite-size charge corrections, 49 runs: 2 to 3 s each on 4 vCPUs, summing to 1.9 min.", "Its runs, timed or not, include those on the perfect crystal, and the semilocal search for the defect's structures."]}}